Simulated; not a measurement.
{"formula": "Sc6MoBi2", "space_group": "P-62m", "property": "optical response and colour of a metal", "method": {"name": "r²SCAN", "program": "dft", "known_error": "In our tests on 21 metals, its reflectance near 633 nm missed the measured one by 4 percentage points in the median, but by 19 to 28 in copper, TiN and AuAl₂, and in an earlier test by 38 in VN."}, "notes": ["The spectrum is that of independent particles, without local fields or spin–orbit coupling. The free electrons' damping isn't calculated, but taken as 0.1 eV. The transitions between bands are smeared by 0.1 eV, and their lifetimes, which would smooth peaks and dips, are left out.", "A reflectance is a flat surface's at normal incidence, and the colour is that of its mirror reflection in daylight. They and ε are means over polarisations. The film is free-standing and has that mean ε, and the sunlight is AM1.5G. The sphere is far smaller than the wavelength, and a value for a range is a mean over photon energy. The dip is the lowest clear local minimum from 390 to 750 nm, and its place is only rough.", "The lowest plasmon is taken as the first energy at which ε₁ rises through zero with an ε₂ under 2, or under 5 if that zero is sharp. The strongest peak of energy loss can lie far higher. Over 8 eV ε₁ often grazes zero, so the plasmon can be many eV wide, and another zero could have counted. Its energy hasn't been tested against measurement."], "structure": {"cell": {"a": 7.731, "c": 4.12}, "sites": [["Sc", "3f", 0.3913, 0, 0], ["Sc", "3g", 0.7663, 0, 0.5], ["Mo", "1a", 0, 0, 0], ["Bi", "2d", "1/3", "2/3", 0.5]], "relaxed_in": "r²SCAN", "starting_structure": "a guess, made by putting other elements into another crystal's structure, and relaxing or resizing it with learned potentials"}, "values": {"unscreened_plasma_energy_of_free_electrons_eV": 1.15, "least_unscreened_plasma_energy_over_polarisations_eV": 0.94, "polarisation_of_plasmon_and_onset": "across c", "lowest_plasmon_eV": 14.25, "interband_onset_eV": null, "reflectance_percent": {"450 nm": 45, "550 nm": 43, "633 nm": 53, "650 nm": 54}, "permittivity_at_633_nm": {"ε1": -0.03, "ε2": 19}, "dip_in_reflectance": {"wavelength_nm": 550, "reflectance_percent": 43}, "interband_ε2": {"0.5 eV": 46, "0.75 eV": 35, "1 eV": 26, "1.25 eV": 23, "1.5 eV": 26, "2 eV": 17, "3 eV": 16, "5 eV": 9.1}, "plasmonic_quality_−ε1/ε2_at_633_nm": 0.0, "colour_CIELAB": {"L*": 73, "a*": 6, "b*": -1, "C*": 6}, "sunlight_absorbed_by_an_opaque_piece_percent": 49, "daylight_through_a_10_nm_film_percent": 30, "width_of_hyperbolic_range_eV": 0.0, "absorption_of_a_small_sphere_in_water_um2_per_um3": {"400 to 700 nm": 14, "700 to 1350 nm": 4.3}, "mean_interband_ε2_from_800_to_2500_nm": 30}, "ground_state": {"method": "r²SCAN", "program": "dft", "energy_above_hull_meV_per_atom": 0, "magnetic_order": "none"}, "notes_on_the_results": {"notes": ["The free electrons' plasma energy is 1.15 eV (1.2 across c and 0.9 along c). The plasmon is given for light polarised across c, where the crystal conducts best. With the transitions between bands, the lowest plasmon lies at 14.25 eV, where that polarisation's ε₁ rises through zero and ε₂, with the free electrons' part, is 0.49.", "Up to 8 eV, the mean ε₂ of the transitions between bands has a local peak of 47 at 0.4 eV. For light polarised across c, the ε₂ of the transitions between bands is already over 1 at 0.3 eV, the lowest energy that is looked at, so no onset is given. A clear window, in which it stays under 1 just above the plasmon, is looked for only where the plasmon lies under 5 eV.", "At 633 nm, by axis, ε is 0.85 + 20i across c and −1.8 + 16i along c.", "The absorption of a small sphere of it in water has no strong, clear peak between 0.5 and 5 eV, but rises to 55 μm² per μm³ by 5 eV. The sphere's plasmon needs ε₁ near −3.5 and a small ε₂.", "From 3.02 eV to 3.95 eV, ε₁ is negative for one polarisation and positive for another, and that is the widest of several such stretches. But to count as hyperbolic it has to be larger in size than ε₂ in both, and no such range is 0.05 eV wide. Within that stretch it comes nearest at 3.68 eV, where ε is 2.5 + 11i across c and −1.6 + 12i along c."]}, "run_times": {"this_property": ["r²SCAN single point with independent-particle optics (9 atoms, 396 k-points, 95 empty bands, k·p interpolation between the k-points): 57 min on 4 vCPUs (AMD EPYC)."]}}